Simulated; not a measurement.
{"formula": "Ti2FePt9", "space_group": "P4/mmm", "property": "magnetic moments under pressure", "method": {"name": "r²SCAN, from cells of slightly less and more volume with the shape and atoms relaxed, at 0 K", "program": "dft", "known_error": "In our tests of r²SCAN on three strongly magnetic metals, the net moment's fall with pressure was within 12% of the measured one in two of them, but three times too small in YFe₂, and in 29 crystals whose d ln m/d ln V was 1 or more, another meta-GGA found no magnetic order in half, and typically differed by a factor of two in the rest."}, "notes": ["The values leave out spin–orbit coupling.", "The remaining notes are on the crystal's structure and ground state.", "r²SCAN can give a metal moments that are too large, or that the real one lacks, and can choose the wrong order."], "values": {"log_moment_slope_with_log_volume": 0.24, "hydrostatic_bulk_modulus_GPa": 255}, "structure": {"cell": {"a": 3.907, "c": 11.732}, "sites": [["Ti", "2g", 0, 0, 0.3291], ["Fe", "1a", 0, 0, 0], ["Pt", "1c", 0.5, 0.5, 0], ["Pt", "2e", 0, 0.5, 0.5], ["Pt", "2h", 0.5, 0.5, 0.3338], ["Pt", "4i", 0, 0.5, 0.1678]], "relaxed_in": "r²SCAN", "starting_structure": "a calculated one from the Alexandria database"}, "ground_state": {"method": "r²SCAN", "program": "dft", "energy_above_hull_meV_per_atom": 0, "magnetic_order": "antiferromagnetic"}, "notes_on_the_results": {"notes": ["With 2% less and more volume (steps of 0.02 in ln V), and the shape and atoms relaxed, in the same magnetic order, the pressure changes by +5.35 and −4.83 GPa, which is a bulk modulus of 255 GPa. Each 1% of volume changes a by 0.33% and c by 0.34%.", "The integral of the spin density's size, which is 0.35 μB per atom, changes by −0.51% when squeezed and by +0.46% when stretched, so d ln m/d ln V is 0.24."]}, "run_times": {"this_property": ["r²SCAN relaxation in a fixed cell, 6 runs (24 atoms, 320 k-points, spin-polarised): from 73 s (1 step) to 2.9 min (3 steps) on 16 vCPUs (Intel Xeon), summing to 12 min."]}}